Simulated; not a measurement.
{"formula": "Am2Hf2O7", "space_group": "Fd-3m", "property": "effective masses", "method": {"name": "r²SCAN without spin–orbit coupling or phonons, as the bare bands' conductivity masses, averaged over each edge's carriers at 300 K", "program": "The DFT code and BoltzTraP2 26.3.1"}, "notes": ["The distance to the next band is the least at one k-point, among the states within 0.1 eV of the edge.", "A density-of-states mass is that of one band with both spins which would hold as many carriers.", "The moments are held in their order, which a real crystal may have lost at 300 K. Another order, even of nearly the same energy, can halve or double a heavy mass.", "In reality an actinide's 5f bands are much changed by spin–orbit coupling and by correlation, which are left out, so the figures for any edge that is made of them are only a rough guide.", "The remaining notes are on the crystal's structure and ground state.", "Nearly all the compounds of Am from which the hull is built are copies of like elements' compounds, so a missing competing phase is likelier than usual.", "A partly filled 5f shell has several states in r²SCAN, and a calculation can end in one that is up to 0.1 eV per atom above the lowest, with another gap and another ranking of the magnetic orders. In our tests against measurement, r²SCAN bound trivalent americium too weakly, by about 0.8 eV for each Am atom, and tetravalent by 0.4. So it can make americium divalent where it really isn't.", "The ground state's moments on americium are the spins alone, without the orbital moments that spin–orbit coupling brings. In trivalent americium, the usual kind, the orbital moment cancels the spin, so americium may really have no moment.", "r²SCAN puts the filled 5f levels of americium too high and the empty ones too low, so the real gap may be much wider than r²SCAN's, as it was by 1.5 to 2 eV in our tests of three dioxides.", "The ground state's two gaps alone don't show whether spin–orbit coupling has inverted the bands.", "With spin–orbit coupling a gap in r²SCAN is usually too narrow, unless the bands are inverted, so it needn't be nearer the real one than the gap without.", "r²SCAN can choose the wrong magnetic order, or give one to a crystal that really has none."], "caution": "Some of these results are doubtful; see the notes after them.", "structure": {"origin_choice": 2, "cell": {"a": 10.623}, "sites": [["Am", "16c", 0, 0, 0], ["Hf", "16d", 0.5, 0.5, 0.5], ["O", "8a", 0.125, 0.125, 0.125], ["O", "48f", 0.4163, 0.125, 0.125]], "relaxed_in": "r²SCAN", "starting_structure": "a guess, made by putting other elements into another crystal's structure, with its cell estimated from like compounds, by learned potentials and a fit to DFT's volumes"}, "values": {"electron_mass_mₑ": 9.2, "electron_density_of_states_mass_mₑ": 4.6, "effective_density_of_conduction_states_at_300_K_per_cm3": 2.5e+20, "conduction_bottom_at": "Γ", "distance_to_the_next_conduction_band_of_its_spin_eV": 0.05, "distance_to_the_conduction_bottom_of_the_other_spin_eV": 1.63, "hole_mass_mₑ": 5.4, "hole_density_of_states_mass_mₑ": 8.2, "effective_density_of_valence_states_at_300_K_per_cm3": 5.9e+20, "valence_top_at": "Γ", "distance_to_the_next_valence_band_of_its_spin_eV": 0.0, "distance_to_the_valence_top_of_the_other_spin_eV": 2.18}, "ground_state": {"method": "r²SCAN", "program": "dft", "energy_above_hull_meV_per_atom": 0, "magnetic_order": "ferromagnetic"}, "notes_on_the_results": {"notes": ["Three bands of one spin meet at the valence top, to within 5 meV.", "The gap of these bands, 0.50 eV, is well under HSE06's, 2.97, so their edges may be other states than the real ones, or have other shapes."], "on_the_method": {"known_error": "We have no test on magnets or on bands as narrow as its electrons' and holes', whose masses depend strongly on the functional, and whose real carriers often hop as small polarons."}}, "run_times": {"this_property": ["r²SCAN single point with band energies, 5 runs (22 atoms, 128 k-points, spin-polarised): from 31 s (bands at 9 k-points) to 2.6 min (bands at 320 k-points) on 16 vCPUs (Intel Xeon), summing to 7.1 min.", "BoltzTraP2, band interpolation and Boltzmann transport (22 atoms, 9 bands, 81 irreducible k-points): 7 s on 4 vCPUs (AMD EPYC).", "Together these used 1.9 vCPU-hours."]}}